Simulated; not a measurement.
{"formula": "GaV2O5", "space_group": "C2/c", "property": "surface energy and band edges", "of": {"face": "(1 0 -1)", "termination": "half a plane of V, with O at 0.22 Å beneath it as cut"}, "method": {"name": "r²SCAN+U (U = 1 eV on V) on a slab", "program": "dft"}, "notes": ["The cut leaves half of one plane on each side, and a face that ends in a whole plane can have very different values.", "The cut breaks 17.2 V–O (1.85 to 2.04 Å) bonds per nm², for the two new faces together.", "In the slab, the orbitals that have a U started from the crystal's own filling. The free atoms were slightly shaken. The outer ions' other fillings weren't searched, and one may lie lower.", "The slab is bare and stoichiometric. A learned potential (PET-OMat) chose its cut and starting positions, from which r²SCAN+U relaxed it.", "The remaining notes are on the crystal's structure and ground state.", "In our tests on oxides, the gap in r²SCAN with a U missed measured ones by 0.5 eV on average, and was about as often too wide as too narrow.", "r²SCAN+U can choose the wrong magnetic order, or give one to a crystal that really has none."], "caution": "Some of these results are doubtful; see the notes after them.", "structure": {"cell": {"a": 7.597, "b": 7.853, "c": 7.428, "beta": 121.1}, "sites": [["Ga", "4e", 0, 0.3705, 0.25], ["V", "4a", 0, 0, 0], ["V", "4c", 0.25, 0.25, 0], ["O", "4e", 0, 0.8911, 0.25], ["O", "8f", 0.0363, 0.2452, 0.0691], ["O", "8f", 0.2189, 0.488, 0.8883]], "relaxed_in": "r²SCAN+U (U = 1 eV on V)", "starting_structure": "a calculated one from the Alexandria database", "slab": {"atoms": 64, "thickness_A": 13.1, "surface_cell": {"a": 7.39, "b": 7.85, "gamma": 90.0}}}, "values": {"surface_energy_J_per_m2": null, "ionisation_energy_eV": null, "electron_affinity_eV": null}, "ground_state": {"method": "r²SCAN+U", "program": "dft", "energy_above_hull_meV_per_atom": 112, "magnetic_order": "antiferromagnetic"}, "notes_on_the_results": {"notes": ["The slab, or the cell that it's set against, may not have kept the crystal's state of spins and orbitals. So its figures are unreliable, and none is given as a value.", "The remaining notes are on the crystal's structure and ground state.", "Another structure of this formula, one from the Materials Project in space group P-1, lies 111 meV per atom below the crystal."], "on_the_method": {"known_error": "None applies, since it gives no value."}}, "run_times": {"this_property": ["The learned potential PET-OMat, first guess at the structure, which DFT may not use (16 atoms): 8 s on 4 vCPUs (Intel Xeon).", "The learned potential PET-OMat, screening and relaxations of candidate slabs, 3 runs (at most 96 atoms): from 2.2 min (1 face) to 6.8 min (12 faces) on 16 vCPUs (Intel Xeon), summing to 12 min.", "r²SCAN+U relaxation in a fixed cell, 7 runs (spin-polarised): from 57 s (16 atoms, 168 k-points, 7 steps) to 12 min (96 atoms, 15 k-points, cell with vacuum, 7 steps) on 16 vCPUs, summing to 32 min.", "r²SCAN+U single point, 11 runs (spin-polarised): from 16 s (16 atoms, 168 k-points) to 23 min (64 atoms, 80 k-points, cell with vacuum) on 16 vCPUs, summing to 39 min.", "r²SCAN+U single point with band energies, 2 runs (spin-polarised): 9 s (16 atoms, 100 k-points, bands at 1 k-point) and 12 min (96 atoms, 18 k-points, bands at 22 k-points, cell with vacuum) on 16 vCPUs.", "r²SCAN+U single point with band energies (16 atoms, 45 k-points, bands at 1 k-point, spin-polarised): 24 s on 4 vCPUs (Intel Xeon).", "HSE06 single point with band energies (16 atoms, 45 k-points, bands at 2 k-points, spin-polarised): 48 s on 16 vCPUs (AMD EPYC).", "HSE06 single point, unfinished (64 atoms, 6 k-points, spin-polarised, cell with vacuum): 20 h on 16 vCPUs (AMD EPYC).", "Together these used 345 vCPU-hours.", "These runs were for 3 cuts of its faces together."]}}